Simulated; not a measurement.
{"formula": "KPb2I5", "space_group": "I4/mcm", "property": "lattice thermal conductivity", "of": {"temperature_K": 300}, "method": {"name": "the phonons' Boltzmann equation with three-phonon, four-phonon and isotope scattering, and wave-like tunnelling between branches, on forces from r²SCAN+rVV10", "program": "The DFT code, phono3py 4.13 and FourPhonon 1.3, with our own scripts for the force constants", "known_error": "In our tests near 300 K, some in PBEsol, crystals that were too anharmonic for this method or had imaginary modes came out at 0.3 to 4 times the measured value."}, "notes": ["The crystal is taken as perfectly ordered, and any mixing of its elements on one kind of site, as in a solid solution, would usually lower the conductivity, and greatly if their masses differ widely.", "An element's sites are numbered in the order in which the structure lists them.", "Wavevectors q are in the reciprocal axes of the conventional cell.", "The vibrations are calculated without spin–orbit coupling, which can shift them with such heavy atoms.", "The remaining notes are on the crystal's structure and ground state.", "Without spin–orbit coupling, the gap in r²SCAN+rVV10 of a halide of Tl or Pb is typically about 10% too narrow.", "With spin–orbit coupling a gap in r²SCAN+rVV10 is usually too narrow, so it needn't be nearer the real one than the gap without."], "caution": "Some of these results are doubtful; see the notes after them.", "values": {"conductivity_W_per_m_K": null}, "structure": {"cell": {"a": 8.899, "c": 15.312}, "sites": [["K", "4a", 0, 0, 0.25], ["Pb", "8h", 0.1622, 0.6622, 0], ["I", "4c", 0, 0, 0], ["I", "16l", 0.1562, 0.6562, 0.3596]], "relaxed_in": "r²SCAN+rVV10", "starting_structure": "a guess, made by putting other elements into a known structure and scaling its cell"}, "ground_state": {"method": "r²SCAN+rVV10", "program": "dft", "energy_above_hull_meV_per_atom": 8, "magnetic_order": "none"}, "notes_on_the_results": {"notes": ["The conductivity isn't settled, since at 300 K the calculated widths of its phonons are on average 23.3% of their frequencies, counting none as over 100%, and we trust this perturbation theory only up to 8%. Without four-phonon scattering, whose calculated rates are unsure once they are so high, the mean width would be 14.2%. The fitted force constants give no imaginary phonon.", "The solution itself came to 0.22 W/(m K), as a mean over directions. That and the figures below may be far off, and count as no values. In our tests, crystals that were too anharmonic mostly came out at 0.4 to 0.9 times their measured conductivities, but CuI at 4 times. The force constants were fitted to the forces in 68 randomly displaced supercells, with Born charges found by perturbation theory with r²SCAN.", "By direction, the solution came to 0.24 W/(m K) in the plane of a and b, and 0.16 along c.", "The heat capacity is 1.08 MJ/(m³ K). In displacements as large as classical thermal motion's, the cubic forces are 27% of the harmonic ones. The strongest bonds set that figure, which says little of a loosely held atom. Over all the modes, most of which carry little heat, the phonons' widths are on average 23.3% of their frequencies, and would be 14.2% without four-phonon scattering. Four-phonon collisions make 31% of the scattering of those that carry the heat.", "Half of the heat is carried by phonons below 20 cm⁻¹, and nine tenths below 76, in a spectrum that reaches 123. Half is carried by free paths of over 1.4 nm, in modes that hold 1.5% of the heat capacity. Half is carried by phonons that are faster than 1.1 km/s, and half by those that live longer than 1.4 ps. These medians follow whichever modes still carry the heat, so more scattering can raise them.", "By frequency, in steps of 20 cm⁻¹ from zero, the shares of the heat are 50, 23, 12, 6, 4 and 5%. By branch, counted from the lowest at each wavevector, the first 6 carry 18, 18, 19, 4, 1 and 3%, and the other 42 together 36%.", "These are the 8 modes with the largest shares of the heat on this mesh of 490 wavevectors, each with its number of equivalent wavevectors, its frequency, speed and lifetime, and their joint share: branch 3 at q = (0, 0, 1/5), ×2, 9 cm⁻¹, 2.0 km/s, 28 ps, 5.9%; branch 1 at q = (1/7, 0, 0), ×4, 7 cm⁻¹, 1.2 km/s, 16 ps, 3.4%; branch 3 at q = (1/7, 0, 1/5), ×8, 15 cm⁻¹, 2.0 km/s, 3.3 ps, 3.2%; branch 3 at q = (1/7, 0, 0), ×4, 12 cm⁻¹, 2.3 km/s, 4.0 ps, 3.0%; branch 1 at q = (1/7, 0, 1/5), ×8, 8 cm⁻¹, 1.1 km/s, 9.8 ps, 3.0%; branch 2 at q = (1/7, 0, 1/5), ×8, 10 cm⁻¹, 1.5 km/s, 4.8 ps, 2.5%; branch 2 at q = (1/7, 0, 0), ×4, 9 cm⁻¹, 1.6 km/s, 6.0 ps, 2.4%; branch 2 at q = (0, 0, 1/5), ×2, 5 cm⁻¹, 1.2 km/s, 26 ps, 2.0%. The modes nearest Γ also stand for the longer waves that the mesh misses, so their shares, and those of the lowest frequencies, depend on the mesh. The four-phonon rates are sampled at random, so the lifetime and share of a mode that is scattered mostly that way can be far off.", "It would be 21% higher without four-phonon scattering, the same with one isotope of each element, and the same by relaxation times, which treat every collision as resisting the flow. Tunnelling between modes gives 65% of it, or 0.14 W/(m K), which is left out of the shares of the heat above. Our own correction for the longest sound waves, which phono3py's mesh samples poorly, gives 4% of the conductivity. In grains of 100 nm, whose walls scatter every phonon, it is 0.21 W/(m K), or 95% as much. That includes 0.14 W/(m K) of tunnelling, which was calculated again with the walls' scattering added to the modes' widths. Of the heat in those grains, tunnelling aside, half is carried below 23 cm⁻¹ and nine tenths below 79, and the lowest three branches carry 52%. With tunnelling, the conductivity within such a grain is 0.24 W/(m K) along a, 0.24 along b and 0.15 along c. Tunnelling isn't calculated again for the mean values without four-phonon scattering and with one isotope of each element, but is held at 0.14 W/(m K).", "By the fitted force constants, the lowest optical mode at Γ is 23 cm⁻¹, moving the atoms mostly perpendicular to c, with 64% of its kinetic energy on I (36% on I2 and 28% on I1) and 35% on Pb; and the lowest mode of the waves that double the cell, at q = (1/2, 1/2, 0), is 13 cm⁻¹, moving the atoms mostly perpendicular to c, with 96% of its kinetic energy on Pb. Under 40 cm⁻¹ the fit can be off by tens of cm⁻¹, and can hide a weak instability. A mode can be low because its atoms are heavy, so these shares needn't show which atom is held most loosely.", "At 300 K its phonons are strongly damped. Heat then also shifts their frequencies, which is left out, and can change the value by a third or more.", "A separate calculation of its harmonic spectrum, by frozen waves, found no imaginary mode at its own wavevectors."]}, "run_times": {"this_property": ["Drawing of randomly displaced supercells: 2 s on 4 vCPUs (Intel Xeon).", "r²SCAN+rVV10 single point, 72 runs: from 9 s (64 atoms, 2 k-points) to 79 s (80 atoms, 4 k-points) on 16 vCPUs (Intel Xeon), summing to 34 min.", "r²SCAN DFPT permittivity and Born charges with their ground state (16 atoms, 3×3×3 k-mesh, further k-points of its own for the field's response): 42 s on 16 vCPUs (Intel Xeon).", "phono3py and FourPhonon, phonon Boltzmann transport with three-phonon scattering and randomly sampled four-phonon processes, after a fit of force constants to given forces (16 atoms, 490 three-phonon q-points): 3.7 min on 16 vCPUs (AMD EPYC).", "Together these used 10 vCPU-hours."]}}